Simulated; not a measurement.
{"material": "LiNi2Sn", "structure_type": "space group Fm-3m", "space_group": "Fm-3m (225)", "method": "Plane-wave PAW DFT, on a perfect, fully ordered crystal. r²SCAN, PBEsol and RPBE each relaxed it at 0 K within its space group, and searched its primitive cell for a lower electronic or magnetic state. Each keeps its own lattice. The main method is r²SCAN, whose lattice and moments any further method takes, with no such search. Spin–orbit coupling is left out unless it's named. The linearised Boltzmann equation was solved with harmonic phonons and their couplings from density-functional perturbation theory. It leaves out thermal expansion, anharmonicity, defects, and scattering by other electrons or by spins. A mean resistivity is that of the mean conductivity. A mean free path is the Fermi surface's ρλ over the resistivity, unless it's weighted by the current.", "lab_check": "This method missed its lab check. At room temperature the main method differed from the measured phonon-limited resistivities of 10 compounds by a factor of 1.6 on average (7 too low). Studies of one compound can differ by 70%. It differed from 16 less certain values, most of which include defects' resistance, by a factor of 1.9 on average (15 too low).", "conventional_cell_by_method": {"r²SCAN": {"a_A": 5.9429}, "PBEsol": {"a_A": 5.9166}, "RPBE": {"a_A": 6.0716}}, "primitive_cell_in_r²SCAN": {"vectors_A": [[0.0, 2.9715, 2.9715], [2.9715, 0.0, 2.9715], [2.9715, 2.9715, 0.0]], "fractional_sites": [["Li", 0.0, 0.0, 0.0], ["Ni", 0.25, 0.25, 0.25], ["Ni", 0.75, 0.75, 0.75], ["Sn", 0.5, 0.5, 0.5]]}, "doubts": ["Some of these results are doubtful; see the notes after them."], "by_method": {"RPBE": {"resistivity_uohm_cm": {"673 K": 23.1}}}, "no_result_at_295_K": {"r²SCAN": "Its harmonic phonons have imaginary modes, of up to 1.9i meV, beside which the resistivity has no converged value. With any such modes left out, the bulk's mean came to 9.36 µΩ cm at 295 K, which may be far off.", "PBEsol": "Its harmonic phonons have imaginary modes, of up to 1.8i meV, beside which the resistivity has no converged value. With any such modes left out, the bulk's mean came to 8.89 µΩ cm at 295 K, which may be far off.", "RPBE": "Its harmonic phonons have imaginary modes, of up to 1i meV, beside which the resistivity has no converged value. With any such modes left out, the bulk's mean came to 10.3 µΩ cm at 295 K, which may be far off.", "r²SCAN with spin–orbit coupling": "Its harmonic phonons have imaginary modes, of up to 1.9i meV, beside which the resistivity has no converged value. With any such modes left out, the bulk's mean came to 9.65 µΩ cm at 295 K, which may be far off."}, "no_result_at_373_K": {"r²SCAN": "Its harmonic phonons have imaginary modes, of up to 1.8i meV, beside which the resistivity has no converged value. With any such modes left out, the bulk's mean came to 12 µΩ cm at 373 K, which may be far off.", "PBEsol": "Its harmonic phonons have imaginary modes, of up to 1.6i meV, beside which the resistivity has no converged value. With any such modes left out, the bulk's mean came to 11.5 µΩ cm at 373 K, which may be far off.", "RPBE": "Its harmonic phonons have imaginary modes, of up to 0.77i meV, beside which the resistivity has no converged value. With any such modes left out, the bulk's mean came to 13.2 µΩ cm at 373 K, which may be far off.", "r²SCAN with spin–orbit coupling": "Its harmonic phonons have imaginary modes, of up to 1.8i meV, beside which the resistivity has no converged value. With any such modes left out, the bulk's mean came to 12.4 µΩ cm at 373 K, which may be far off."}, "no_result_at_673_K": {"r²SCAN": "Its harmonic phonons have imaginary modes, of up to 1.1i meV, beside which the resistivity has no converged value. With any such modes left out, the bulk's mean came to 22.1 µΩ cm at 673 K, which may be far off.", "PBEsol": "Its harmonic phonons have imaginary modes, of up to 0.89i meV, beside which the resistivity has no converged value. With any such modes left out, the bulk's mean came to 21.1 µΩ cm at 673 K, which may be far off.", "r²SCAN with spin–orbit coupling": "Its harmonic phonons have imaginary modes, of up to 1.1i meV, beside which the resistivity has no converged value. With any such modes left out, the bulk's mean came to 22.8 µΩ cm at 673 K, which may be far off."}, "notes_on_the_results": {"doubts": ["Its lattice has imaginary harmonic phonons at 295 K in r²SCAN, PBEsol, RPBE and r²SCAN with spin–orbit coupling, of up to 1.9i meV. Whether the real crystal keeps this structure wasn't calculated."]}, "run_times": ["r²SCAN relaxation of the crystal, with a search for lower electronic states, in the DFT code (4 atoms): 29 s on 32 vCPUs (AMD EPYC).", "PBEsol relaxation of the crystal, with a search for lower electronic states, in the DFT code (4 atoms): 54 s on 32 vCPUs (Intel Xeon).", "RPBE relaxation of the crystal, with a search for lower electronic states, in the DFT code (4 atoms): 14 s on 32 vCPUs (AMD EPYC).", "r²SCAN phonons and phonon-limited resistivity, in the DFT code, 3 runs (4 atoms): 47 to 96 s each on one H100.", "PBEsol phonons and phonon-limited resistivity, in the DFT code, 2 runs (4 atoms): 35 to 65 s each on one H100.", "RPBE phonons and phonon-limited resistivity, in the DFT code, 2 runs (4 atoms): 48 to 91 s each on one H100.", "r²SCAN with spin–orbit coupling phonons and phonon-limited resistivity, in the DFT code, 2 runs (4 atoms): 87 to 97 s each on one H100."]}